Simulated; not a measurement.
{"formula": "Ba2Mg3AgGe4", "space_group": "P-4m2", "property": "optical response and colour of a metal", "method": {"name": "r²SCAN", "program": "dft", "known_error": "In our tests on 21 metals, its reflectance near 633 nm missed the measured one by 4 percentage points in the median, but by 19 to 28 in copper, TiN and AuAl₂, and in an earlier test by 38 in VN."}, "notes": ["The spectrum is that of independent particles, without local fields or spin–orbit coupling. The free electrons' damping isn't calculated, but taken as 0.1 eV. The transitions between bands are smeared by 0.1 eV, and their lifetimes, which would smooth peaks and dips, are left out.", "A reflectance is a flat surface's at normal incidence, and the colour is that of its mirror reflection in daylight. They and ε are means over polarisations. The film is free-standing and has that mean ε, and the sunlight is AM1.5G. The sphere is far smaller than the wavelength, and a value for a range is a mean over photon energy. The dip is the lowest clear local minimum from 390 to 750 nm, and its place is only rough.", "The lowest plasmon is taken as the first energy at which ε₁ rises through zero with an ε₂ under 2, or under 5 if that zero is sharp. The strongest peak of energy loss can lie far higher."], "structure": {"cell": {"a": 4.664, "c": 11.193}, "sites": [["Ba", "2g", 0, 0.5, 0.2477], ["Mg", "1a", 0, 0, 0], ["Mg", "2g", 0, 0.5, 0.629], ["Ag", "1b", 0.5, 0.5, 0], ["Ge", "1c", 0.5, 0.5, 0.5], ["Ge", "1d", 0, 0, 0.5], ["Ge", "2g", 0, 0.5, 0.8704]], "relaxed_in": "r²SCAN", "starting_structure": "a calculated one from the Alexandria database"}, "values": {"unscreened_plasma_energy_of_free_electrons_eV": 4.02, "least_unscreened_plasma_energy_over_polarisations_eV": 2.24, "polarisation_of_plasmon_and_onset": "across c", "lowest_plasmon_eV": 1.87, "interband_onset_eV": null, "width_of_clear_window_above_plasmon_eV": 0.0, "reflectance_percent": {"450 nm": 46, "550 nm": 36, "633 nm": 29, "650 nm": 29}, "permittivity_at_633_nm": {"ε1": 6.7, "ε2": 6.7}, "dip_in_reflectance": {"wavelength_nm": 640, "reflectance_percent": 29}, "interband_ε2": {"0.5 eV": 72, "0.75 eV": 26, "1 eV": 11, "1.25 eV": 6.4, "1.5 eV": 3.9, "2 eV": 7.5, "3 eV": 17, "5 eV": 5.7}, "colour_CIELAB": {"L*": 66, "a*": -1, "b*": -11, "C*": 11}, "sunlight_absorbed_by_an_opaque_piece_percent": 45, "daylight_through_a_10_nm_film_percent": 39, "width_of_hyperbolic_range_eV": 0.34, "absorption_of_a_small_sphere_in_water_um2_per_um3": {"400 to 700 nm": 15, "700 to 1350 nm": 11}, "mean_interband_ε2_from_800_to_2500_nm": 19}, "ground_state": {"method": "r²SCAN", "program": "dft", "energy_above_hull_meV_per_atom": 88, "magnetic_order": "none"}, "notes_on_the_results": {"notes": ["The free electrons' plasma energy is 4.02 eV (4.7 across c and 2.2 along c). The plasmon is given for light polarised across c, where the crystal conducts best. With the transitions between bands, the lowest plasmon lies at 1.87 eV, where that polarisation's ε₁ rises through zero and ε₂, with the free electrons' part, is 3.7. With such a loss a zero counts only if its width is under a fifth of its energy, and this one's width is 0.31 eV. By axis, the lowest plasmons are: 1.87 eV across c and none under 8 eV (a zero at 1.15 eV is too damped) along c.", "Up to 8 eV, the mean ε₂ of the transitions between bands has a local peak of 17 at 3.0 eV. For light polarised across c, the ε₂ of the transitions between bands is already over 1 at 0.3 eV, the lowest energy that is looked at, so no onset is given. It is over 1 at the plasmon, so no clear window, in which it would stay under 1, opens there.", "At 633 nm, by axis, ε is 1.9 + 4.4i across c and 16 + 11i along c. Depending on the polarisation, it reflects 23% across c and 42% along c, a contrast of 19 points.", "Between 0.5 and 5 eV, a small sphere of it in water absorbs with its most prominent peak at 1.74 eV, where its cross-section for each volume is 38 μm² per μm³ and ε is −3.4 + 3.4i for the polarisation that absorbs most. By 5 eV that cross-section has risen further, to 94. The sphere's plasmon needs ε₁ near −3.5 and a small ε₂.", "From 1.39 eV to 1.73 eV the crystal is hyperbolic: ε₁ is negative for one polarisation and positive for another, and in both larger in size than ε₂. The loss matters least at 1.60 eV, where ε is −7.4 + 3.7i across c and 9.7 + 4.8i along c. Its lower end is set by the positive ε₁, and just beyond it ε is 5.2 + 5.2i along c. Its upper end is set by the negative ε₁, and just beyond it ε is −3.4 + 3.4i across c."]}, "run_times": {"this_property": ["r²SCAN single point with independent-particle optics (10 atoms, 256 k-points, 128-point k-mesh for the optics, 143 bands, k·p interpolation between the k-points): 84 s on 4 vCPUs (AMD EPYC)."]}}